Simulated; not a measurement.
{"formula": "SrEuPBr", "space_group": "R3m", "property": "magnetic ordering temperature, exchange couplings and magnons", "method": {"name": "r²SCAN+U (U = 5.4 eV on Eu) linear response, with a classical Monte Carlo", "program": "The DFT code and UppASD 6.0.2"}, "notes": ["These values belong to the calculated collinear order, which may well not be the real one, and another order would have others.", "The spins are turned slightly, with all the electrons free to relax, and the energy is mapped on E = −Σ J e·e over pairs of unit vectors, so a positive J favours parallel spins.", "The Curie–Weiss temperature is much rougher than an ordering temperature, and can have the wrong sign where couplings compete.", "A coupling's neighbours are the number of such pairs that an atom of its first site has, on average.", "The remaining notes are on the crystal's structure and ground state.", "r²SCAN can make the volume of a compound of divalent Eu 5% too small."], "caution": "The crystal's structure or ground state is in some doubt; see the notes after the results.", "values": {"curie_temperature_K": 1.9, "mean_field_temperature_K": 3.7, "curie_weiss_temperature_K": 3.7, "model_keeps_the_order": true, "magnon_bandwidth_meV": 0.43, "spin_wave_stiffness_meV_Å2": 0.45, "exchange_stiffness_pJ_per_m": 0.01, "mean_spins_with_what_they_induce_μB": {"Eu": 7.0}, "chief_couplings": [{"pair": "Eu–Eu", "distance_Å": 4.37, "neighbours": 6, "J_meV": 0.18}, {"pair": "Eu–Eu", "distance_Å": 8.74, "neighbours": 6, "J_meV": -0.03}]}, "structure": {"cell": {"a": 4.369, "c": 21.711}, "sites": [["Sr", "3a", 0, 0, 0], ["Eu", "3a", 0, 0, 0.4756], ["P", "3a", 0, 0, 0.7407], ["Br", "3a", 0, 0, 0.2373]], "relaxed_in": "r²SCAN+rVV10", "starting_structure": "a calculated one from the Open Quantum Materials Database"}, "ground_state": {"method": "r²SCAN+rVV10", "program": "dft", "energy_above_hull_meV_per_atom": 9, "magnetic_order": "ferromagnetic", "kind_of_order_is_decided_in_this_method": false}, "notes_on_the_results": {"notes": ["Europium's couplings are weak, so they can be sensitive to the PAW data, to the U, and to the orbitals on which that acts, which here are orthogonalised pseudo-atomic ones.", "In this calculation it is an insulator.", "All of one atom's couplings add up to: Eu +0.94 meV. The model fades them out between 7 and 14 Å, and each sum is of the faded ones, though the chief couplings are given whole.", "In the model this order is stable against every small turn, so no spiral, canting or other order lies lower.", "The magnons are from linear spin-wave theory without anisotropy. Their stiffness is the geometric mean of three principal values that run from 0.29 to 0.57 meV Å².", "The response is on a k-mesh of 196 points, with a smearing of 0.05 eV.", "The remaining notes are on the crystal's structure and ground state.", "The magnetic order is undecided, since the lowest states are too close to rank with confidence.", "r²SCAN puts europium's filled 4f states too high, which often closes a gap, and then makes its magnetic order unreliable. In that functional the crystal's electrons nearly fill whole bands, so the real one may well be a semiconductor.", "r²SCAN+rVV10 can choose the wrong magnetic order in a metal."]}, "run_times": {"this_property": ["r²SCAN+U single point (4 atoms, 108 k-points, spin-polarised, light settings): 7 s on 4 vCPUs (Intel Xeon).", "r²SCAN+U single point with exchange couplings (4 atoms, 196 k-points, spin-polarised): 5.9 min on 4 vCPUs (Intel Xeon).", "UppASD, classical Heisenberg Monte Carlo temperature scan with the model's ground state and spin waves (1 spin and 45 couplings per cell, supercells of some thousands of spins): 1.9 min on 2 vCPUs (AMD EPYC).", "Together these used 28 vCPU-minutes."]}}